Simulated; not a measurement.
{"title": "Dissociative adsorption, on bare Rh(111): SiH₄ dissociates at its bond to H", "sort": "dissociative adsorption", "process": "Steps of this sort occur in chemical vapour and atomic layer deposition. These molecules and this surface are one of many combinations that were calculated for comparison, and need not be a working process.", "equation": "SiH₄ → SiH₃* + H*", "notation": "A star marks what is bound to the surface.", "surface": "bare Rh(111)", "molecules": ["SiH₄, silane"], "series": [{"series": "on several surfaces: SiH₄ dissociates at its bond to H", "what_changes": "the surface", "here": "bare Rh(111)"}, {"series": "on bare Rh(111): MH₄ dissociates at its bond to H", "what_changes": "the central atom M", "here": "Si"}, {"series": "on bare Rh(111): SiL₄ dissociates at its bond to L", "what_changes": "the ligand L", "here": "H"}, {"series": "on bare Rh(111): a precursor of Si dissociates at its bond to H", "what_changes": "the rest of the precursor", "here": "SiH₄"}, {"series": "on bare Rh(111): SiH₄ loses one H after another, the first as it arrives from the gas", "what_changes": "the number of ligands already lost", "here": 0}], "method": {"slab": "The slab was cut from the bulk crystal, with 4 atomic layers. The lowest 2 are held at the bulk's places. The cell has r²SCAN+rVV10's own lattice constants. For this record DFT relaxed all but the 32 held atoms of the slab's 64 (Rh₆₄), in a periodic cell of 10.71 by 10.71 Å at 120° (0.99 nm²) that is 25 Å high.", "dft": "Plane-wave PAW DFT in our DFT code, with a cutoff of 510 eV (around which the plane waves fade out), a 3×3 mesh of k-points centred on Γ, Gaussian smearing of 0.2 eV and a dipole correction. Each gas is one molecule in a box, at the same cutoff. Structures were converged on r²SCAN+rVV10's own forces, to 0.03 eV/Å unless a doubt says otherwise, by our optimiser, in which a learned potential only chooses the next point. Each energy is then a single point with a search for lower electronic states, magnetic ones included. That search keeps the metal's magnetic order. The values in rev-vdW-DF2 and RPBE are such single points on r²SCAN+rVV10's structures, and not those methods' own minima or saddles. RPBE has no dispersion term, so can put a state that dispersion binds, as it does a large adsorbed molecule, far too high.", "search": "Paths were searched with the potential PET-MAD (PET-MAD-S 1.6, learned from r²SCAN without spin), with D3(BJ) added. From 6 choices of reacting atoms it relaxed 160 poses with the bonds half made, tried to climb from 21 of them to saddles, and drove the bonds from 20 other starts, and found 20 paths, repeats included. The choices were of these sorts: over one Rh atom; with the molecule's Si brought to a Rh atom bonded to nine Rh, and its H to a Rh atom bonded to nine Rh; with only the ligand brought to a Rh atom bonded to nine Rh. A second learned potential made 74 further searches for saddles and relaxed 200 poses of the adsorbed gas. One of the lowest paths was then tried in DFT. A lower path, or another reaction altogether, may exist. Any barrier between the gas and the path's start wasn't searched for in DFT.", "zero_point_terms": "They are harmonic, from the vibrations of 7 atoms at and around the reacting bonds, with all the others held. Each is for r²SCAN+rVV10's own states, and needn't suit a method whose value is between others."}, "known_errors": ["This sort of step missed our check against measurements. Against 10 barriers from the gas to the dissociation of H₂, CH₄ and NH₃ on elemental metals, derived from experiments, r²SCAN+rVV10 was off by 0.34 eV on average (55% of their mean size), and too low in 9. Of 24 differences over 0.3 eV between those cases, r²SCAN+rVV10 had the right sign in 24, and was off by 0.26 eV (35%) on average. Most of the references are for a rigid face, where ours relaxes. That of H₂ on Ru is on the way in from the gas, where ours is a later saddle. No precursor was checked.", "In 97 random steps of this kind, searched with one potential, a second search with twice the tries found a path more than 0.1 eV lower, or one with no barrier, in 16, where barriers averaged 0.9 eV. Three slower ones hadn't ended, and neither search can find a mechanism that wasn't among its routes.", "On our structures, mostly of non-metals, VASP's single points repeated 133 of r²SCAN+rVV10's barriers to 0.008 eV on average (1% of their mean size), and 159 reaction energies to 0.012 eV (1%). A finer k-mesh moved such values by under 0.01 eV on average (under 1%), and by 0.17 eV at most.", "Energies are electronic ones, extrapolated to no smearing, with no zero-point, thermal or entropy terms and no spin–orbit coupling. They hold for this slab and coverage, and the slab's size wasn't varied for this case."], "doubts": ["Some of these results are doubtful; see the notes after them."], "reacting_bonds": {"site_and_mechanism": "with the molecule's Si brought to a Rh atom bonded to nine Rh, and its H to a Rh atom bonded to nine Rh", "bonds_to_break": ["Si65–H66"], "pairs_that_the_search_drew_together": ["Si65–Rh55", "H66–Rh56"]}, "outcome": "No barrier was found along this path. DFT followed it downhill to the reacted state. It starts 0.23 eV below the reactants apart, with the gas's nearest atom 3.1 Å from one of the surface's.", "values": [{"quantity": "barrier from the path's start to its end", "definition": "No saddle was found, in r²SCAN+rVV10. The other methods didn't test that.", "eV": {"r²SCAN+rVV10": 0.0}}, {"quantity": "reaction energy, with further reactions", "definition": "The energy of the path's end less that of the reactants apart. It's negative where the step releases energy. The product is the minimum in which this path ends, and may not be the lowest. It isn't that of the equation as written, since other bonds have changed too (in the path's end, Rh51–Si65, Rh51–H69, Rh54–H68, Rh55–H68, Rh56–Si65, Rh59–H68, Rh62–H69 and Rh63–H69 formed, and Si65–H68 and Si65–H69 parted).", "eV": {"r²SCAN+rVV10": -3.89, "rev-vdW-DF2": -3.38, "RPBE": -2.47}, "agreement": "The slab's 2 methods with dispersion agree on the sign, and span 0.51 eV, or 13% of r²SCAN+rVV10's value. RPBE, without dispersion, has the same sign as r²SCAN+rVV10.", "zero_point_term_to_add_eV": {"r²SCAN+rVV10": -0.1}}], "notes": ["In rev-vdW-DF2 the atoms' moments differ much from r²SCAN+rVV10's in the surface before the step and the path's end.", "In RPBE the atoms' moments differ much from r²SCAN+rVV10's in the surface before the step and the path's end."], "states": {"about": "All of these are r²SCAN+rVV10's, unless a key names another method. An atom's number is its place in the cell, and a bonded neighbour is any atom within about 1.3 times the sum of the covalent radii, which at a saddle can be a mere contact. Energies count from the surface before the step, with any arriving gas far away. Stiff vibrations are the harmonic ones above 1300 cm⁻¹, of the atoms around the reacting bonds alone. Atoms' moments are Hirshfeld's. Where a molecule has no bound empty level, its LUMO is a state of its box. A d band's centre is taken from 10 eV below the Fermi level to 5 eV above. The dipole is the whole cell's, and is positive where its positive end is on top.", "in_order": [{"state": "the surface before the step", "is": "a minimum", "bonded_neighbours_Å": {"Rh55": "9 Rh at 2.66 to 2.68", "Rh56": "9 Rh at 2.66 to 2.68"}, "bader_charges_e": {"Rh55": -0.05, "Rh56": -0.05}, "moments_muB": {"cell": 0.5, "Rh55": -0.46, "Rh56": -0.46}, "work_function_eV": 5.22, "d_band_centres_from_the_fermi_level_eV": {"Rh55": -1.95, "Rh56": -1.95}, "cell's_moment_by_method_muB": {"r²SCAN+rVV10": 0.5, "rev-vdW-DF2": 0.0, "RPBE": 0.0}, "dipole_e_Å": 0.01}, {"state": "the arriving gas", "is": "a molecule of SiH₄", "lengths_Å": {"Si65–H66": 1.48}, "stiff_vibrations_per_cm": [2237, 2242, 2242, 2244], "bonded_neighbours_Å": {"Si65": "H66 1.48, H68 1.48, H67 1.48, H69 1.48", "H66": "Si65 1.48"}, "bader_charges_e": {"Si65": 2.77, "H66": -0.69}, "homo_lumo_gap_eV": {"r²SCAN+rVV10": 8.81}}, {"state": "the path's start", "is": "no minimum, but the point from which DFT's free relaxation began, as the potential's search placed it", "energy_eV": -0.23, "lengths_Å": {"Si65–H66": 1.49, "Si65–Rh55": 4.14, "H66–Rh56": 3.13}}, {"state": "the path's end", "is": "a minimum", "energy_eV": -3.89, "lengths_Å": {"Si65–H66": 3.16, "Si65–Rh55": 2.28, "H66–Rh56": 1.77}, "stiff_vibrations_per_cm": [2163], "bonded_neighbours_Å": {"Rh55": "H68 1.77, Si65 2.28, 9 Rh at 2.68 to 2.75", "Rh56": "H66 1.77, Si65 2.28, 9 Rh at 2.68 to 2.75", "Si65": "H67 1.49, Rh51 2.28, Rh55 2.28, Rh56 2.28", "H66": "Rh56 1.77, Rh57 1.89, Rh53 1.89"}, "bader_charges_e": {"Rh55": -0.34, "Rh56": -0.34, "Si65": 1.76, "H66": -0.18, "sum over the atoms from the gas": 0.58}, "moments_muB": {"cell": 1.03, "Rh55": -0.15, "Rh56": -0.15, "Si65": 0.02, "H66": 0.0}, "work_function_eV": 5.02, "dipole_e_Å": 0.12, "other_bonds_since_the_reactants": "Rh51–Si65, Rh51–H69, Rh53–H66, Rh54–H68, Rh55–H68, Rh56–Si65, Rh57–H66, Rh59–H68 and 2 more formed, and Si65–H68 and Si65–H69 parted"}]}, "structures": {"about": "Positions in Å of the reacting groups and the atoms that hold them, with the vacuum along +z. The slab is periodic in its plane, so two bonded atoms may be printed a cell apart. The minima and saddles are r²SCAN+rVV10's.", "the path's start": "Rh51 2.68 1.55 12.50; Rh53 2.68 6.19 12.50; Rh54 6.70 -0.77 12.50; Rh55 5.36 1.55 12.51; Rh56 4.02 3.87 12.51; Rh57 5.36 6.19 12.50; Rh59 8.04 1.55 12.50; Rh62 1.34 -0.77 12.50; Rh63 0.00 1.55 12.50; Si65 4.68 2.11 16.55; H66 4.77 3.10 15.45; H67 4.99 2.77 17.84; H68 5.66 1.02 16.32; H69 3.31 1.55 16.60", "the path's end": "Rh51 2.64 1.53 12.60; Rh53 2.65 6.21 12.52; Rh54 6.70 -0.81 12.52; Rh55 5.39 1.53 12.60; Rh56 4.02 3.91 12.60; Rh57 5.38 6.21 12.52; Rh59 8.07 1.56 12.52; Rh62 1.33 -0.81 12.52; Rh63 -0.03 1.56 12.52; Si65 4.02 2.32 14.23; H66 4.02 5.41 13.55; H67 4.02 2.32 15.72; H68 6.69 0.78 13.55; H69 1.35 0.78 13.55"}, "notes_on_the_results": {"doubts": ["In r²SCAN+rVV10 this slab is slightly lower with weak magnetic moments, which are probably an artefact of the functional.", "By the path's end, Rh51–Si65, Rh51–H69, Rh54–H68, Rh55–H68, Rh56–Si65, Rh59–H68, Rh62–H69 and Rh63–H69 formed, and Si65–H68 and Si65–H69 parted too. The equation doesn't show that, and the energies include it."]}, "run_times": ["search for the step's paths with the learned potential PET-MAD and D3(BJ) (69 atoms): 995 s on 16 vCPUs (AMD EPYC).", "first guesses at the step's saddles with the learned potential PET-MAD and D3(BJ) (69 atoms): 363 s on 16 vCPUs (AMD EPYC).", "searches for saddles and their ends with a learned potential, and not DFT, 2 runs (69 atoms): 7 to 18 s each on one shared H100.", "relaxations with a learned potential, and not DFT, 2 runs (69 atoms): 34 to 42 s each on one shared H100.", "checks of the proposed structures with the learned potential PET-MAD and D3(BJ), 2 runs (69 atoms): 20 to 53 s each on 8 vCPUs (AMD EPYC, Intel Xeon).", "r²SCAN+rVV10 relaxation in our DFT code, with the learned potential PET-MAD choosing the steps, 4 runs (64 to 69 atoms): 170 to 1,616 s each on 16 vCPUs (AMD EPYC, Intel Xeon).", "r²SCAN+rVV10 single point in our DFT code, with a search for lower electronic states, 6 runs (64 to 69 atoms): 414 to 2,194 s each on 16 vCPUs (AMD EPYC, Intel Xeon).", "r²SCAN+rVV10 relaxation of a molecule in our DFT code, with the learned potential PET-MAD choosing the steps (5 atoms): 16 s on 8 vCPUs (AMD EPYC).", "r²SCAN+rVV10 single point of a molecule in our DFT code, with a search for lower electronic states (5 atoms): 19 s on 8 vCPUs (AMD EPYC).", "r²SCAN+rVV10 search for saddles and their ends in our DFT code, with the learned potential PET-MAD choosing the steps (69 atoms): 2,624 s on 16 vCPUs (AMD EPYC).", "search for the lowest product with the learned potential PET-MAD and D3(BJ) (69 atoms): 447 s on 16 vCPUs (AMD EPYC).", "rev-vdW-DF2 single point of a molecule in our DFT code, with a search for lower electronic states (5 atoms): 16 s on 8 vCPUs (AMD EPYC).", "RPBE single point of a molecule in our DFT code, with a search for lower electronic states (5 atoms): 9 s on 8 vCPUs (AMD EPYC).", "rev-vdW-DF2 single point in our DFT code, with a search for lower electronic states, 2 runs (64 to 69 atoms): 252 to 566 s each on 16 vCPUs (AMD EPYC, Intel Xeon).", "RPBE single point in our DFT code, with a search for lower electronic states, 2 runs (64 to 69 atoms): 229 to 462 s each on 16 vCPUs (AMD EPYC, Intel Xeon).", "r²SCAN+rVV10 force constants by finite differences in our DFT code, 2 runs (64 to 69 atoms): 1,072 to 2,251 s each on 16 vCPUs (AMD EPYC).", "r²SCAN+rVV10 force constants by finite differences in our DFT code (5 atoms): 67 s on 8 vCPUs (AMD EPYC)."]}